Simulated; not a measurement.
{"formula": "Cs2SrP2O6", "space_group": "R-3m", "property": "band gap under pressure", "method": {"name": "r²SCAN, from cells of slightly less and more volume with the shape and atoms relaxed, at 0 K", "program": "dft", "known_error": "In our tests of r²SCAN on nine mostly stiff crystals without moments, the gap's dE/d ln V was on average 1.0 eV from the measured one and its dE/dP 7 meV per GPa, though a soft crystal's error per GPa can be many times that."}, "notes": ["The remaining notes are on the crystal's structure and ground state.", "The gap in r²SCAN is typically 20 to 30% too narrow, by our tests."], "structure": {"cell": {"a": 6.184, "c": 17.592}, "sites": [["Cs", "6c", 0, 0, 0.2292], ["Sr", "3a", 0, 0, 0], ["P", "6c", 0, 0, 0.4373], ["O", "18h", 0.1375, 0.8625, 0.5877]], "relaxed_in": "r²SCAN", "starting_structure": "a calculated one from the Alexandria database"}, "values": {"gap_slope_with_pressure_meV_per_GPa": 71.2, "gap_slope_with_log_volume_eV": -4.37, "least_direct_gap_slope_with_log_volume_eV": -4.73, "hydrostatic_bulk_modulus_GPa": 61.4}, "ground_state": {"method": "r²SCAN", "program": "dft", "energy_above_hull_meV_per_atom": 0, "band_gap_eV": 5.57, "magnetic_order": "none"}, "notes_on_the_results": {"notes": ["With 2% less and more volume (steps of 0.02 in ln V), and the shape and atoms relaxed, the pressure changes by +1.29 and −1.16 GPa, which is a bulk modulus of 61.4 GPa. Each 1% of volume changes a by 0.26% and c by 0.48%.", "The r²SCAN gap changes by +86 meV when squeezed and by −89 meV when stretched, so dE/d ln V is −4.37 eV and dE/dP is 71.2 meV per GPa.", "The least direct gap changes by +93 meV when squeezed and by −96 meV when stretched, so its dE/d ln V is −4.73 eV and its dE/dP is 77.1 meV per GPa."]}, "run_times": {"this_property": ["r²SCAN relaxation in a fixed cell, 5 runs (11 atoms, 6×6×6 k-mesh): from 8 s (1 step) to 13 s (4 steps) on 16 vCPUs (Intel Xeon), summing to 49 s.", "r²SCAN single point with band energies, 3 runs (11 atoms, 4×4×4 k-mesh, bands at 28 k-points): 7 to 8 s each on 4 vCPUs (Intel Xeon), summing to 22 s.", "Together these used 15 vCPU-minutes."]}}